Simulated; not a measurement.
{"formula": "Ag14InAl", "space_group": "Amm2", "property": "orbital make-up of the electronic states", "method": {"name": "r²SCAN, with Löwdin's projections of the states", "program": "our DFT code", "known_error": "In our tests on 61 crystals, our DFT code and VASP agreed within 0.05 eV on a centre and 1 point on a share nine times in ten, but another choice of orbitals often changes a share by 10 to 60% of itself, and typically moves a centre by 0.1 eV, or by 0.3 for an early metal's d and 0.7 for a metal's p."}, "notes": ["Our DFT code projects the states on free atoms' orbitals, made orthogonal by Löwdin's method, and our own script averages over energy, so counts and shares are approximate.", "A shell's centre is the mean energy of the middle 80% of its filled states, over all its element's atoms, and its marks are the means around their 10% and 90% points. Its count includes its share of the bonds, so a formally empty shell has one too.", "Energies are from the Fermi level, and states are counted down to −12 eV, or −17 for In 5s, In 5p and Al 3p. A shell may have gaps between its marks, so its centre is a mean and needn't be a level. Weight in a distant band can pull a mark far out, and the centre too.", "Densities of states are of both spins, and are converged to about 5%, except beside narrow peaks and in dips. Those at the Fermi level are averaged over about 0.1 eV, so beside a steep edge they take in its tail.", "These states are calculated without spin–orbit coupling, which would split In 5p."], "caution": "Some of these results are doubtful; see the notes after them.", "structure": {"cell": {"a": 9.493, "b": 5.864, "c": 10.03}, "sites": [["Ag", "2a", 0, 0, 0], ["Ag", "2a", 0, 0, 0.5004], ["Ag", "4c", 0.245, 0, 0.1685], ["Ag", "4c", 0.2518, 0, 0.6701], ["Ag", "4d", 0, 0.2484, 0.7505], ["Ag", "4e", 0.5, 0.2486, 0.0881], ["Ag", "8f", 0.2502, 0.2464, 0.9188], ["In", "2b", 0.5, 0, 0.3379], ["Al", "2b", 0.5, 0, 0.838]], "relaxed_in": "r²SCAN", "starting_structure": "a calculated one from the Alexandria database"}, "values": {"filled_shells": {"Ag 4d": {"electrons_per_atom": 9.9, "centre_eV": -4.88, "lower_mark_eV": -6.2, "upper_mark_eV": -3.5}, "In 5s": {"electrons_per_atom": 1.3, "centre_eV": -6.23, "lower_mark_eV": -8.9, "upper_mark_eV": -1.2}, "In 5p": {"electrons_per_atom": 2.6, "centre_eV": -3.62, "lower_mark_eV": -7.0, "upper_mark_eV": -0.6}, "Al 3p": {"electrons_per_atom": 2.6, "centre_eV": -3.52, "lower_mark_eV": -7.1, "upper_mark_eV": -0.5}}, "states_at_the_fermi_level_per_eV_per_atom": 0.27, "mean_states_per_eV_per_atom_in_ranges_from_the_fermi_level": {"−1.5 to 0 eV": 0.27, "−0.3 to 0 eV": 0.3, "0 to 0.3 eV": 0.27, "0 to 1.5 eV": 0.26}, "shares_at_the_fermi_level_percent": {"Ag 4d": 13, "Al 3p": 10, "In 5p": 9, "In 5s": 3, "the rest": 65}, "states_at_the_fermi_level_per_eV_per_atom_of_its_element": {"Ag 4d": 0.042, "In 5s": 0.12, "In 5p": 0.4, "Al 3p": 0.44}}, "ground_state": {"method": "r²SCAN", "program": "our DFT code", "energy_above_hull_meV_per_atom": 27, "magnetic_order": "none"}, "notes_on_the_results": {"notes": ["Within 1.5 eV of the Fermi level the density of states, per eV and atom and averaged over about 0.1 eV, is highest (0.30) at −0.20 eV. Within 1.5 eV of the Fermi level it is lowest (0.22) at +0.95 eV.", "The rest of the states lies in shells that aren't named, such as most elements' outer s, or in no orbital, as between the atoms. At the Fermi level it is so large that the named shells are a poor description. Most metals' empty p shells aren't projected on, so their neighbours' counts and shares take in part of that weight."]}, "run_times": {"this_property": ["Our DFT code, r²SCAN single point with density of states (16 atoms, 196 k-points, 1,183-point k-mesh for the density of states): 2.1 min on 16 vCPUs (Intel Xeon)."]}}